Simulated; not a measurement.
{"formula": "Ta2Ir2Au", "space_group": "P4/mbm", "property": "relaxed structure and formation energy", "method": {"name": "r²SCAN", "program": "our DFT code", "known_error": "On alloys and other crystals with few anions or none in our tests, it missed measured formation enthalpies by 0.05 eV per atom and volumes by 1.5% on average. Its competing phases and elements may have used any of our builds. Put on one zero, their energies agreed within 0.13 meV per atom in nine of ten, but about one magnetic run in fifty ended in another state."}, "notes": ["A learned potential took the relaxation's first steps, and DFT finished it. No distortion of lower symmetry was looked for, except any that an order of spins or orbitals brings, so the crystal may be unstable against one.", "The values with spin–orbit coupling rest on a further run, with no atom moved. All the others leave it out. In our tests on six compounds, our DFT code and VASP differed by 0.01 eV per atom on average in the coupling's effect on the formation energy.", "The hull is built from a list of measured and predicted phases of these elements, in the same method. Most of those were relaxed by a learned potential and then loosely by DFT, which in a few left the potential's cell as it was.", "In our tests the cohesive energies of 22 transition metals missed by 0.4 eV per atom on average, and a compound carries its elements' errors in proportion.", "The states at the Fermi level are averaged over about 0.1 eV.", "The formation energy is relative to bcc Ta, fcc Ir and fcc Au.", "Our list of phases has no other structure of this formula, so none was compared."], "values": {"formation_energy_eV_per_atom": -0.467, "energy_above_hull_meV_per_atom": 55, "cohesive_energy_eV_per_atom": 7.18, "band_gap_eV": 0.0, "states_at_fermi_level_per_eV_per_atom": 0.55, "unenhanced_sommerfeld_coefficient_mJ_per_K2_per_mol_of_atoms": 1.29, "density_g_per_cm3": 18.55, "volume_Å3_per_atom": 16.89, "magnetic_order": "none", "formation_energy_with_spin_orbit_eV_per_atom": -0.477, "band_gap_with_spin_orbit_eV": 0.0, "states_at_fermi_level_with_spin_orbit_per_eV_per_atom": 0.52, "dimensions_of_bonding": 3, "is_polar": false, "nearest_neighbours_Å": {"Ta–Ir": 2.64, "Au–Au": 2.92}, "neighbours": {"Ta": "6 Ir (2 at 2.64 and 4 at 2.69 Å), 2 Ta at 2.92 Å and 4 Au at 3.20 Å", "Ir": "6 Ta (2 at 2.64 and 4 at 2.69 Å), 3 Ir (1 at 2.86 and 2 at 2.92 Å) and 2 Au at 2.97 Å", "Au": "2 Au at 2.92 Å, 4 Ir at 2.97 Å and 8 Ta at 3.20 Å"}, "lowest_mixture_of_other_formulas": [{"formula": "TaIr", "space_group": "Cmcm", "share_of_atoms": 0.8, "formation_energy_eV_per_atom": -0.652, "structure_is_by_analogy": true}, {"formula": "Au", "share_of_atoms": 0.2}], "energy_above_that_mixture_meV_per_atom": 55}, "structure": {"cell": {"a": 7.604, "c": 2.921}, "sites": [["Ta", "4g", 0.1627, 0.6627, 0], ["Ir", "4h", 0.3672, 0.8672, 0.5], ["Au", "2b", 0, 0, 0.5]], "relaxed_in": "r²SCAN", "before_relaxation": {"source": "a calculated one from the Alexandria database", "space_group": "P4/mbm", "cell": {"a": 7.67, "c": 2.929}, "sites": [["Ta", "4g", 0.1626, 0.6626, 0], ["Ir", "4h", 0.3674, 0.8674, 0.5], ["Au", "2b", 0, 0, 0.5]]}}, "notes_on_the_results": {"notes": ["The TaIr in the mixture lies 11 meV per atom below a measured form, which is in space group Pmma (COD 1523600).", "No lower state came from starting with parallel or opposed spins."]}, "run_times": {"relaxation_and_ground_state": ["The learned potential PET-MAD, first guess at the structure, which DFT may not use (10 atoms): 16 s on 4 vCPUs (Intel Xeon).", "Our DFT code, r²SCAN single point, 10 runs: from 8 s (10 atoms, 192 k-points, light settings) to 37 s (10 atoms, 192 k-points, spin-polarised, light settings) on 4 vCPUs (Intel Xeon), summing to 4.1 min.", "Our DFT code, r²SCAN single point (20 atoms, 96 k-points, spin-polarised, light settings): 11 s on 16 vCPUs (AMD EPYC).", "Our DFT code, r²SCAN relaxation (10 atoms, 224 k-points, 5 steps): 20 s on 4 vCPUs (Intel Xeon).", "Our DFT code, r²SCAN relaxation (10 atoms, 550 k-points, 4 steps): 24 s on 16 vCPUs (Intel Xeon).", "Our DFT code, r²SCAN single point with band energies (10 atoms, 252 k-points, bands at 138 k-points): 12 s on 16 vCPUs (Intel Xeon).", "Our DFT code, r²SCAN single point with density of states (10 atoms, 108 k-points, 864-point k-mesh for the density of states): 24 s on 4 vCPUs (Intel Xeon).", "Our DFT code, r²SCAN+SOC single point with density of states (10 atoms, 108 k-points, 864-point k-mesh for the density of states): 30 s on 16 vCPUs (Intel Xeon).", "Together these used 41 vCPU-minutes."]}}